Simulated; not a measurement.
{"material": "amorphous Zr₇₉Si₂₁ oxide", "family": "optical oxide films and glasses", "design": {"base": "Zr", "second": "Si", "second_percent": 21, "third": null, "third_percent": 0, "fourth": null, "fourth_percent": 0}, "nominal_atomic_percent": {"O": 66.67, "Si": 7.0, "Zr": 26.33}, "method": "One cell of this glass, which learned potentials quenched from the melt and DFT then relaxed. One cell's values scatter about the glass's. Springs kept the hot anions from pairing. So fast a quench leaves more disorder than a real glass has, and the composition may really crystallise or unmix. VASP then calculated the cells in r²SCAN+rVV10 at one k-point, without spin. A cell counts as relaxed if no force is over 0.15 eV/Å. A learned potential proposes how the ions follow a strain or a field, and directions in which it slides are pinned. That can leave one cell's modulus a fifth too high. The moduli are Voigt's averages, an upper bound. Neighbours are counted within 1.32 times the cation's usual distance to its three nearest anions, and their means are over the cations. The mean bond length averages each kind of bond's median. The formation energy is from the elements' crystals and molecules, whose runs had their own cutoff and k-meshes, with no correction. The electrons' responses are plain r²SCAN's. The spectrum is of independent electrons on a finer mesh, with the empty bands raised by HSE06's shift. Tauc's line is fitted where α is 30,000 to 200,000 per cm, and no gap is given where it ends well below the cells' lowest transitions. The index is at 633 nm, from ε∞ in a finite field, with that spectrum's dispersion.", "check_against_measurements": {"summary": "Against measurements on dense films and bulk glasses of oxides and oxynitrides, this method's mean error, and its root-mean-square error in a change, were: density 1% low and 5% (45 cases); Young's modulus 18% low and 21% (29 cases); index 1% high and 3% (34 cases); dielectric constant κ 3% low and 37% (76 cases); Tauc gap 13% low and 23% (31 cases, and 1 with no value). Over amorphous materials of all sorts, they were 1% high and 2% for 50 bond lengths, and 1% high and 13% for 53 coordination numbers. No formation energy or thermal conductivity was compared.", "properties": {"density": {"bar": "met", "least_change_taken_as_resolved": "12%"}, "Young's modulus": {"bar": "missed, with an error in a change of 21% (23% among films), against a bar of 11% and 64% for predicting no change", "least_change_taken_as_resolved": "26%"}, "refractive index": {"bar": "missed, with an error in a change of 4.1% among films, against a bar of 3.5% and 19% for predicting no change", "least_change_taken_as_resolved": "7%"}, "dielectric constant κ": {"bar": "missed, with an error in a change of 37% (45% among films), against a bar of 15% and 90% for predicting no change", "least_change_taken_as_resolved": "57%"}, "Tauc gap": {"bar": "missed, with an error in a change of 23%, against a bar of 9% and 39% for predicting no change", "least_change_taken_as_resolved": "26%"}, "mean bond length": {"bar": "missed, with an error in a change of 2.7% among films, against a bar of 2% and 22% for predicting no change", "least_change_taken_as_resolved": "4%"}, "mean coordination number": {"bar": "missed, with an error in a change of 13% (15% among films), against a bar of 10% and 69% for predicting no change", "least_change_taken_as_resolved": "17%"}}}, "known_limit": "In the comparison with measurements, five of nine films with much La or Zr had a calculated κ of 1.6 to 1.8 times the measured one, though two of LaLuO₃ had a third too little. So a rise in κ that comes from adding either may not be real.", "atoms_in_the_cell": {"O": 66, "Si": 7, "Zr": 26}, "density_g_per_cm3": 4.871, "youngs_modulus_gpa": 109.634, "mean_coordination": 5.97, "mean_bond_length_angstrom": 2.062, "formation_energy_ev_per_atom": -3.487, "static_dielectric_constant": 19.261, "refractive_index": 2.061, "tauc_gap_ev": 5.355, "bulk_modulus_gpa": 98.136, "shear_modulus_gpa": 41.724, "electronic_dielectric_constant": 4.115, "hse06_gap_between_levels_at_gamma_ev": 5.183, "failures": [], "structure_from_the_learned_potential": {"cubic_cell_side_angstrom": 10.76, "positions_angstrom": {"O": [[8.715, 0.566, 7.864], [6.924, 4.689, 0.343], [3.987, 1.038, 6.377], [1.041, 9.14, 7.967], [5.642, 9.108, 5.295], [8.007, 10.263, 4.87], [0.407, 1.341, 9.669], [8.537, 7.151, 0.985], [3.12, 4.585, 7.68], [10.243, 0.059, 3.849], [5.79, 2.998, 6.151], [6.958, 9.461, 7.398], [9.394, 6.645, 3.625], [3.158, 5.158, 10.511], [7.915, 2.656, 2.148], [8.048, 7.89, 5.649], [5.151, 6.128, 4.985], [7.692, 9.371, 10.018], [8.094, 1.863, 10.107], [9.635, 0.741, 1.353], [5.706, 7.186, 7.516], [5.835, 1.919, 8.744], [0.353, 1.345, 6.725], [5.424, 0.632, 3.708], [4.351, 10.636, 1.223], [0.498, 6.748, 1.577], [2.591, 1.504, 8.24], [7.387, 5.174, 3.026], [10.014, 8.728, 2.347], [3.108, 1.884, 2.557], [3.44, 7.832, 8.758], [10.33, 9.199, 6.097], [7.988, 5.696, 8.705], [8.123, 3.138, 7.495], [9.562, 3.846, 9.766], [5.123, 9.944, 8.897], [0.122, 4.541, 4.821], [2.936, 9.032, 6.024], [9.495, 7.77, 8.348], [1.506, 10.567, 1.838], [2.943, 3.698, 5.165], [5.047, 3.463, 3.644], [2.906, 1.805, 10.729], [0.064, 9.059, 0.066], [0.707, 6.169, 9.798], [7.912, 4.804, 5.58], [5.485, 4.37, 8.603], [5.21, 2.331, 0.929], [5.836, 7.033, 10.061], [9.741, 4.835, 1.796], [3.445, 8.511, 3.404], [6.735, 7.809, 3.151], [2.651, 8.023, 0.557], [8.117, 2.474, 4.847], [1.057, 8.392, 4.142], [0.181, 4.043, 7.528], [7.502, 10.237, 2.234], [0.454, 6.671, 6.975], [5.028, 5.532, 2.091], [5.402, 8.449, 1.243], [2.107, 0.903, 4.642], [2.572, 6.493, 5.116], [2.332, 5.121, 2.563], [2.447, 10.18, 9.853], [10.109, 2.502, 3.142], [0.831, 3.016, 1.131]], "Si": [[9.689, 6.518, 1.99], [3.9, 1.454, 1.189], [7.388, 3.308, 6.046], [10.657, 8.204, 7.272], [1.999, 0.982, 9.689], [2.561, 8.084, 4.722], [7.182, 9.275, 5.805]], "Zr": [[5.519, 9.518, 2.982], [9.982, 2.088, 8.154], [1.519, 4.892, 6.146], [9.599, 2.735, 0.825], [6.983, 6.404, 4.605], [4.138, 5.817, 8.989], [4.363, 2.772, 7.656], [8.998, 9.639, 0.842], [4.085, 1.858, 4.483], [6.179, 3.689, 1.987], [4.686, 8.833, 7.243], [7.15, 0.354, 8.947], [7.311, 7.6, 8.744], [1.024, 1.327, 2.918], [1.386, 8.65, 2.067], [1.358, 8.167, 9.713], [4.23, 9.115, 10.525], [9.236, 4.226, 3.83], [3.848, 5.127, 3.838], [1.949, 0.291, 6.56], [10.051, 5.526, 8.557], [6.472, 6.684, 1.327], [8.498, 0.978, 3.361], [9.638, 8.809, 4.317], [7.233, 3.693, 9.373], [1.486, 4.948, 0.876]]}}, "structure_relaxed_by_dft": {"cubic_cell_side_angstrom": 10.731, "positions_angstrom": {"O": [[8.683, 0.572, 7.84], [6.874, 4.706, 0.342], [3.97, 0.962, 6.33], [1.039, 9.146, 7.976], [5.632, 9.089, 5.261], [7.991, 10.261, 4.863], [0.399, 1.323, 9.617], [8.523, 7.126, 0.953], [3.071, 4.574, 7.711], [10.214, 0.006, 3.767], [5.765, 2.974, 6.111], [6.912, 9.478, 7.384], [9.366, 6.614, 3.656], [3.151, 5.148, 10.522], [7.88, 2.641, 2.132], [8.042, 7.897, 5.671], [5.145, 6.142, 4.977], [7.66, 9.355, 10.003], [8.013, 1.856, 10.116], [9.629, 0.734, 1.33], [5.688, 7.198, 7.487], [5.785, 1.921, 8.687], [0.34, 1.376, 6.651], [5.469, 0.665, 3.692], [4.402, 10.642, 1.188], [0.574, 6.723, 1.6], [2.566, 1.468, 8.178], [7.371, 5.167, 3.019], [9.976, 8.567, 2.318], [3.118, 1.874, 2.517], [3.423, 7.815, 8.721], [10.342, 9.214, 6.081], [7.934, 5.69, 8.71], [8.079, 3.134, 7.488], [9.503, 3.82, 9.731], [5.093, 9.942, 8.883], [0.141, 4.536, 4.821], [2.902, 8.985, 6.005], [9.441, 7.765, 8.311], [1.528, 10.513, 1.793], [2.984, 3.645, 5.238], [5.024, 3.447, 3.633], [2.898, 1.814, 10.659], [0.067, 9.015, 0.051], [0.668, 6.138, 9.81], [7.888, 4.806, 5.583], [5.446, 4.363, 8.548], [5.2, 2.387, 0.861], [5.79, 7.056, 10.048], [9.762, 4.865, 1.803], [3.395, 8.443, 3.382], [6.804, 7.813, 3.155], [2.68, 7.988, 0.557], [8.102, 2.479, 4.837], [1.026, 8.329, 4.141], [0.157, 4.038, 7.518], [7.508, 10.204, 2.227], [0.473, 6.671, 7.0], [5.009, 5.546, 2.12], [5.368, 8.408, 1.297], [2.086, 0.875, 4.578], [2.561, 6.442, 5.117], [2.314, 4.994, 2.598], [2.447, 10.137, 9.852], [10.074, 2.487, 3.143], [0.82, 2.957, 1.125]], "Si": [[9.708, 6.596, 2.009], [3.912, 1.477, 1.139], [7.359, 3.303, 6.03], [10.629, 8.205, 7.263], [1.99, 0.958, 9.641], [2.531, 8.028, 4.718], [7.163, 9.281, 5.801]], "Zr": [[5.583, 9.515, 2.981], [9.959, 2.085, 8.102], [1.526, 4.857, 6.165], [9.546, 2.723, 0.81], [6.985, 6.406, 4.618], [4.124, 5.807, 8.993], [4.31, 2.778, 7.592], [9.0, 9.596, 0.817], [4.063, 1.828, 4.459], [6.158, 3.69, 1.998], [4.653, 8.851, 7.22], [7.1, 0.378, 8.929], [7.276, 7.596, 8.724], [1.021, 1.326, 2.838], [1.444, 8.608, 2.08], [1.385, 8.119, 9.686], [4.245, 9.09, 10.518], [9.234, 4.239, 3.812], [3.849, 5.113, 3.841], [1.91, 0.269, 6.494], [9.994, 5.519, 8.55], [6.475, 6.672, 1.334], [8.474, 0.987, 3.357], [9.616, 8.78, 4.313], [7.172, 3.683, 9.36], [1.465, 4.901, 0.897]]}}, "run_times": ["melt and quench on the learned potential PET-MAD-S 1.6 (with VASP's single points, to correct its pressure), 6 runs (99 to 102 atoms): 4,389 to 5,140 s each on 4 vCPUs (AMD EPYC).", "r²SCAN+rVV10 relaxation in VASP, 6 runs (99 to 102 atoms): 283 to 779 s each on 16 vCPUs (AMD EPYC, Intel Xeon).", "r²SCAN response to a field in VASP, 4 runs (99 to 102 atoms): 1,019 to 2,100 s each on 16 vCPUs (AMD EPYC, Intel Xeon).", "r²SCAN+rVV10 force constants in VASP, 4 runs (99 to 102 atoms): 545 to 662 s each on 16 vCPUs (AMD EPYC).", "r²SCAN+rVV10 elastic constants in VASP, 6 runs (99 to 102 atoms): 671 to 1,063 s each on 16 vCPUs (AMD EPYC, Intel Xeon).", "HSE06 levels in VASP, 4 runs (99 to 102 atoms): 250 to 299 s each on 16 vCPUs (AMD EPYC).", "r²SCAN optical spectrum in VASP, 4 runs (99 to 102 atoms): 517 to 1,470 s each on 16 vCPUs (AMD EPYC)."]}